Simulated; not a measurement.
{"formula": "Zr2AsPS2", "space_group": "Imm2", "property": "band gap", "method": {"name": "HSE06, without phonons or spin–orbit coupling", "program": "dft", "known_error": "In our tests HSE06 closed several narrow gaps, of up to 0.3 eV, and an optical one of 0.75 eV. A zero can also be false where the real crystal has a lower symmetry."}, "notes": ["The calculation keeps the crystal's symmetry, so it could miss a gap that needs orbitals or charges to order, or atoms to pair."], "values": {"band_gap_eV": 0.0}, "structure": {"cell": {"a": 3.608, "b": 12.44, "c": 5.01}, "sites": [["Zr", "4d", 0, 0.3637, 0], ["As", "2a", 0, 0, 0.2185], ["P", "2a", 0, 0, 0.7526], ["S", "4d", 0, 0.2874, 0.5009]], "relaxed_in": "r²SCAN", "starting_structure": "a calculated one from the Open Quantum Materials Database"}, "ground_state": {"method": "r²SCAN", "program": "dft", "energy_above_hull_meV_per_atom": 1, "band_gap_eV": 0.0, "magnetic_order": "none"}, "notes_on_the_results": {"notes": ["The valence and conduction bands overlap, by at least 0.23 eV."]}, "run_times": {"this_property": ["HSE06 single point with band energies (6 atoms, 144 k-points, bands at 13 k-points): 21 s on 16 vCPUs (AMD EPYC)."]}}